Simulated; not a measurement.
{"formula": "Y3FeGa3Ge2", "space_group": "P-62m", "property": "magnetic ordering temperature, exchange couplings and magnons", "method": {"name": "r²SCAN linear response, with a classical Monte Carlo", "program": "The DFT code and UppASD 6.0.2"}, "notes": ["The spins are turned slightly, with all the electrons free to relax, and the energy is mapped on E = −Σ J e·e over pairs of unit vectors, so a positive J favours parallel spins.", "The model leaves out anisotropy, which can hold a collinear order against a small gain.", "The Curie–Weiss temperature is much rougher than an ordering temperature, and can have the wrong sign where couplings compete.", "A coupling's neighbours are the number of such pairs that an atom of its first site has, on average.", "The remaining notes are on the crystal's structure and ground state.", "r²SCAN puts the magnetic metals Cr, Fe and Co too low in energy beside many of their compounds, so one that has been made can seem unstable, most of all where that element is among its competing phases.", "r²SCAN can give a metal moments that are too large, or that the real one lacks, and can choose the wrong order."], "caution": "Some of these results are doubtful; see the notes after them.", "values": {"neel_temperature_K": null, "mean_field_temperature_K": null, "curie_weiss_temperature_K": -1160, "model_keeps_the_order": false, "magnon_bandwidth_meV": null, "mean_spins_with_what_they_induce_μB": {"Fe": 1.28}, "chief_couplings": [{"pair": "Fe–Fe", "distance_Å": 4.13, "neighbours": 2, "spins": "opposed", "J_meV": -130.0}, {"pair": "Fe–Fe", "distance_Å": 6.99, "neighbours": 6, "spins": "parallel", "J_meV": -2.0}, {"pair": "Fe–Fe", "distance_Å": 8.27, "neighbours": 2, "spins": "parallel", "J_meV": -11.9}]}, "structure": {"cell": {"a": 6.99, "c": 4.133}, "sites": [["Y", "3f", 0.4054, 0, 0], ["Fe", "1a", 0, 0, 0], ["Ga", "3g", 0.7743, 0, 0.5], ["Ge", "2d", "1/3", "2/3", 0.5]], "relaxed_in": "r²SCAN", "starting_structure": "a calculated one from the Alexandria database"}, "ground_state": {"method": "r²SCAN", "program": "dft", "energy_above_hull_meV_per_atom": 60, "magnetic_order": "antiferromagnetic"}, "notes_on_the_results": {"notes": ["In this calculation it is an insulator, with a gap of 0.10 eV. That is judged on a k-mesh, between whose points so narrow a gap may close.", "All of one atom's couplings add up to: Fe +235 meV. In such a sum each counts as positive where it favours this order. The model fades them out between 7 and 14 Å, and each sum is of the faded ones, though the chief couplings are given whole. In the model, parallel spins lie 268 meV per spin above this order, with the structure held.", "Cooled in UppASD, the model ends in a spiral or canted state, 2.6 meV per spin below this order. That gain is 2.2% of the cooled state's energy. In that state the Fe–Fe pairs at 6.99 Å that are parallel in this order have a mean cosine of −0.50, and the Fe–Fe pairs at 8.12 Å that are opposed in this order have a mean cosine of +0.50.", "In a classical Monte Carlo (UppASD) the cooled state orders at 84 K, against 929 K in mean field. Since that state isn't the collinear order that was calculated, neither of its temperatures is given as a value. Its couplings of over a twentieth of the strongest join the spins only into chains. The Monte Carlo's figure then rests on what little holds the order together, and on the shape of the sample that was simulated, so it isn't given as a value. Whether and where the real crystal orders would also depend on quantum fluctuations and on the anisotropy, which is left out.", "The response is on a k-mesh of 100 points, with a smearing of 0.05 eV. The DFT code warned that this smearing is too wide for a gap on that mesh, so the couplings may be far from those at 0 K. The DFT code warned that this mesh is coarse for partly filled bands, so the couplings may be far off.", "The model couldn't be checked against the crystal's own energy with parallel spins.", "The remaining notes are on the crystal's structure and ground state.", "Against the structure on which the magnetic orders were first compared, the lowest one's relaxation shifts atoms by up to 0.04 Å."]}, "run_times": {"this_property": ["r²SCAN single point (18 atoms, 4×4×4 k-mesh, spin-polarised, light settings): 49 s on 4 vCPUs (AMD EPYC).", "r²SCAN single point with exchange couplings (18 atoms, 100 k-points, spin-polarised): 9.3 min on 16 vCPUs (Intel Xeon).", "UppASD, classical Heisenberg Monte Carlo temperature scan with the model's ground state (2 spins and 60 couplings per cell, supercells of some thousands of spins): 1.8 min on 2 vCPUs (AMD EPYC).", "Together these used 2.6 vCPU-hours."]}}